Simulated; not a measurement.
{"formula": "BaSiN2", "space_group": "Cmce", "property": "point defect", "of": {"defect": "S on N's site", "site": ["N", "8f", 0, 0.1012, 0.4201]}, "method": {"name": "r²SCAN supercell at one k-point, searched from several starting structures in PBEsol, relaxed in VASP, given its energies by single points in our DFT code, corrected for its size, and set against HSE06's band edges", "program": "VASP 6.6.1 for the supercells' structures, with our DFT code for their energies, our DFT code for the band edges and the permittivity, and pydefect 0.10.1 for the correction", "known_error": "Twenty donors' levels were 0.15 eV from measured ones on average, but the seven deeper than 0.1 eV were 0.4 off and the worst 1.4; formation energies were 0.5 eV off for Schottky and Frenkel pairs, nearly all in halides, and a like calculation of neutral oxygen vacancies was 0.8 eV off. All those tests but the oxygen vacancies' had VASP's energies for the supercells, and not our DFT code's. The cells weren't relaxed again in our DFT code, which would usually change the energies only slightly."}, "notes": ["Charges from +1 to −1 were calculated, in a supercell of 64 atoms whose images lie 9.9 Å apart. There, at one mean-value k-point, away from Γ, VASP relaxed twelve defect structures with PBEsol, and then, with r²SCAN, the best at each charge that the defect held. A relaxation stops, often at its first step in the second functional, once it is predicted to gain under 4 meV more in the first or 8 meV in the second, and that gain is counted. One that runs out of steps may have up to 50 meV left. The size correction (after Kumagai and Oba) uses a static permittivity of 14.2 to 15.8 by axis. Of two sites it is on the one that is lowest at a charge of +1, by 0.29 eV in PBEsol. Its other charges were started only there, and on another site its levels may differ.", "The remaining notes are on the crystal's structure and ground state.", "The gap in r²SCAN is typically 20 to 30% too narrow, by our tests."], "caution": "Some of these results are doubtful; see the notes after them.", "values": {"host_band_gap_eV": 4.12, "stable_charges": [1, -1], "further_charges_may_be_stable": true, "transition_levels": [{"charges": "+1/-1", "above_valence_band_eV": 3.35, "below_conduction_band_eV": 0.77}], "formation_energy_with_fermi_level_at_valence_band_top_eV": {"+1": 0.89, "-1": 7.6}, "formation_energy_with_fermi_level_in_mid_gap_eV": 2.95, "growth_for_these_energies": {"favours_the_defect": "most", "chemical_potentials_from_elements_at_0_K_eV": {"S": -4.03, "N": -2.19}, "in_equilibrium_with": ["solid Ba₂Si₅N₈ from the Materials Project", "solid BaS from the Materials Project", "solid Ba₃Si₄ from the Materials Project"]}}, "structure": {"cell": {"a": 5.612, "b": 11.447, "c": 7.594}, "sites": [["Ba", "8f", 0, 0.1639, 0.0639], ["Si", "8f", 0, 0.0487, 0.6402], ["N", "8e", 0.25, 0.4045, 0.25], ["N", "8f", 0, 0.1012, 0.4201]], "relaxed_in": "r²SCAN", "starting_structure": "a measured one from the Crystallography Open Database"}, "ground_state": {"method": "r²SCAN", "program": "our DFT code", "energy_above_hull_meV_per_atom": 0, "magnetic_order": "none"}, "notes_on_the_results": {"notes": ["Aligned by the mean electrostatic potential, HSE06's valence-band top lies 0.57 eV below r²SCAN's, and its conduction-band bottom 0.21 eV above r²SCAN's, whose gap is 3.34 eV with the supercell's settings. Unless it is said below, a deep level stays put while those edges move, so its depth changes by that edge's shift.", "The formation energies and levels are from single points in our DFT code with r²SCAN, at the same k-point, on the structures that VASP relaxed: the perfect cell's and the defect's at charges of +1, 0 and −1. The elements' energies are our DFT code's too, as the chemical potentials are. The structures, the spins, the orbitals that decide which states count and the trapped electron's binding are VASP's. So are r²SCAN's own gap and band edges above.", "The level (+1/−1) is where those two charges cross, but the charge 0 may be stable between them, since the search for a trapped electron found only one that has at most a quarter of its orbital on any one atom, and whose depth this method can't give. Such a carrier can still be a small polaron that one atom shares with its neighbours. By r²SCAN or r²SCAN+rVV10, with the self-interaction taken out, most that we examined had over two thirds of their orbital on seven atoms. The charge of −1 may not be stable at all, since the state at a charge of 0 may lie lower.", "At a charge of +1, it has 2 Si at 2.21 Å and 4 Ba at 2.85 to 3.03 Å, where N had 2 Si at 1.78 Å and 4 Ba at 2.80 to 2.90 Å, and lies 0.3 Å off the site. At a charge of −1, it has 1 Si at 2.12 Å and 4 Ba at 2.79 to 3.00 Å, where N had 2 Si at 1.78 Å and 4 Ba at 2.80 to 2.90 Å (of which 1 Si is now 3.02 Å away), and lies 0.5 Å off the site, and one Si atom has moved 0.8 Å away from the defect's site.", "These further numbers aren't settled. A state at a charge of 0 isn't counted, since a carrier might trap itself more deeply. If it is counted, then by r²SCAN's own states, at +1, 0 and −1, the metastable (+1/0) lies 0.74 eV below the conduction-band bottom. At a charge of 0 the search for a trapped electron found one that is bound by 0.62 eV, but only 24% of it lies on its leading atom. The distortion that traps the electron costs 1.37 eV, so that its light would peak at 2.13 eV.", "N₂ is taken as no richer than at 1000 K and 1 bar, and all else is at 0 K. The supercell's shape and volume were held, and the strain around this S reaches its images, so the formation energies may be too high or too low.", "Only the nearest neighbours are listed, so longer bonds may be left out. HSE06 often makes so wide a gap too narrow, by a few tenths of an eV or, in the widest, by over 2 eV, so levels may lie further from one edge or both than is given, and one just inside the true gap may be missed. The edges' error also passes into the formation energies of charged states, and of those with a shallow or localised carrier."]}, "run_times": {"this_property": ["Our DFT code, r²SCAN single point, 5 runs: from 7 s (16 atoms, 45 k-points) to 73 s (64 atoms, 1 k-point, spin-polarised) on 4 vCPUs, summing to 3.1 min.", "Our DFT code, HSE06 single point with band energies (16 atoms, 32 k-points, bands at 4 k-points): 44 s on 16 vCPUs (AMD EPYC).", "Our DFT code, r²SCAN single point with band energies (16 atoms, 90 k-points, bands at 4 k-points): 12 s on 4 vCPUs (AMD EPYC).", "Our DFT code, r²SCAN DFPT Γ-point phonons, permittivity and Born charges with their ground state (16 atoms, 45 k-points, further k-points of its own for the field's response): 33 s on 16 vCPUs (AMD EPYC).", "pydefect, finite-size charge corrections, 18 runs: 2 to 5 s each on 4 vCPUs (AMD EPYC), summing to 57 s.", "Its runs, timed or not, include those on the perfect crystal, and any on an element, but not those behind its hull of competing phases."]}}